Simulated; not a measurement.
{"formula": "Nb2Ge", "space_group": "Pnma", "property": "optical response and colour of a metal", "method": {"name": "r²SCAN", "program": "dft", "known_error": "In our tests on 21 metals, its reflectance near 633 nm missed the measured one by 4 percentage points in the median, but by 19 to 28 in copper, TiN and AuAl₂, and in an earlier test by 38 in VN."}, "notes": ["The spectrum is that of independent particles, without local fields or spin–orbit coupling. The free electrons' damping isn't calculated, but taken as 0.1 eV. The transitions between bands are smeared by 0.1 eV, and their lifetimes, which would smooth peaks and dips, are left out.", "A reflectance is a flat surface's at normal incidence, and the colour is that of its mirror reflection in daylight. They and ε are means over polarisations. The film is free-standing and has that mean ε, and the sunlight is AM1.5G. The sphere is far smaller than the wavelength, and a value for a range is a mean over photon energy. The dip is the lowest clear local minimum from 390 to 750 nm, and its place is only rough.", "The lowest plasmon is taken as the first energy at which ε₁ rises through zero with an ε₂ under 2, or under 5 if that zero is sharp. The strongest peak of energy loss can lie far higher. Over 8 eV ε₁ often grazes zero, so the plasmon can be many eV wide, and another zero could have counted. Its energy hasn't been tested against measurement."], "values": {"unscreened_plasma_energy_of_free_electrons_eV": 3.29, "least_unscreened_plasma_energy_over_polarisations_eV": 2.8, "polarisation_of_plasmon_and_onset": "along c", "lowest_plasmon_eV": 20.02, "interband_onset_eV": null, "reflectance_percent": {"450 nm": 50, "550 nm": 54, "633 nm": 56, "650 nm": 56}, "permittivity_at_633_nm": {"ε1": 2.7, "ε2": 26}, "dip_in_reflectance": {"wavelength_nm": 410, "reflectance_percent": 49}, "interband_ε2": {"0.5 eV": 72, "0.75 eV": 48, "1 eV": 38, "1.25 eV": 33, "1.5 eV": 29, "2 eV": 25, "3 eV": 17, "5 eV": 10}, "colour_CIELAB": {"L*": 79, "a*": 1, "b*": 4, "C*": 4}, "sunlight_absorbed_by_an_opaque_piece_percent": 42, "daylight_through_a_10_nm_film_percent": 20, "width_of_hyperbolic_range_eV": 0.0, "absorption_of_a_small_sphere_in_water_um2_per_um3": {"400 to 700 nm": 12, "700 to 1350 nm": 4.2}, "mean_interband_ε2_from_800_to_2500_nm": 41}, "structure": {"cell": {"a": 6.821, "b": 3.545, "c": 8.497}, "sites": [["Nb", "4c", 0.0491, 0.25, 0.1714], ["Nb", "4c", 0.1369, 0.25, 0.5629], ["Ge", "4c", 0.2444, 0.25, 0.8605]], "relaxed_in": "r²SCAN", "starting_structure": "a calculated one from the Alexandria database"}, "ground_state": {"method": "r²SCAN", "program": "dft", "energy_above_hull_meV_per_atom": 0, "magnetic_order": "none"}, "notes_on_the_results": {"notes": ["The free electrons' plasma energy is 3.29 eV (3.4 along a, 2.8 along b and 3.6 along c). The plasmon is given for light polarised along c, where the crystal conducts best. That polarisation's ε₁ first rises through zero at 0.70 eV, but with an ε₂ of 41 that is too damped to count as a plasmon. The lowest zero that is sharp, or has little loss, is the plasmon at 20.02 eV.", "For light polarised along c, the ε₂ of the transitions between bands is already over 1 at 0.3 eV, the lowest energy that is looked at, so no onset is given. A clear window, in which it stays under 1 just above the plasmon, is looked for only where the plasmon lies under 5 eV.", "At 633 nm, depending on the polarisation, it reflects 55% along a, 57% along b and 57% along c, a contrast of 3 points by the unrounded values.", "The absorption of a small sphere of it in water has no strong, clear peak between 0.5 and 5 eV, but rises to 50 μm² per μm³ by 5 eV. The sphere's plasmon needs ε₁ near −3.5 and a small ε₂.", "From 0.34 eV to 1.49 eV, ε₁ is negative for one polarisation and positive for another, and that is the widest of several such stretches. But to count as hyperbolic it has to be larger in size than ε₂ in both, and no such range is 0.05 eV wide. Within that stretch it comes nearest at 0.93 eV, where ε is −15 + 48i along a, 12 + 38i along b and 9.8 + 37i along c."]}, "run_times": {"this_property": ["r²SCAN single point with independent-particle optics (12 atoms, 280 k-points, 101 empty bands): 44 min on 4 vCPUs (AMD EPYC)."]}}